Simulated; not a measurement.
{"formula": "Ti2Pd3", "space_group": "Cmcm", "property": "orbital make-up of the electronic states", "method": {"name": "r²SCAN, with Löwdin's projections of the states", "program": "our DFT code", "known_error": "In our tests on 61 crystals, our DFT code and VASP agreed within 0.05 eV on a centre and 1 point on a share nine times in ten, but another choice of orbitals often changes a share by 10 to 60% of itself, and typically moves a centre by 0.1 eV, or by 0.3 for an early metal's d and 0.7 for a metal's p."}, "notes": ["Our DFT code projects the states on free atoms' orbitals, made orthogonal by Löwdin's method, and our own script averages over energy, so counts and shares are approximate.", "A shell's centre is the mean energy of the middle 80% of its filled states, over all its element's atoms, and its marks are the means around their 10% and 90% points. Its count includes its share of the bonds, so a formally empty shell has one too.", "Energies are from the Fermi level, and states are counted down to −12 eV, or −17 for Ti 3d. A shell may have gaps between its marks, so its centre is a mean and needn't be a level. Weight in a distant band can pull a mark far out, and the centre too.", "Densities of states are of both spins, and are converged to about 5%, except beside narrow peaks and in dips. Those at the Fermi level are averaged over about 0.1 eV, so beside a steep edge they take in its tail.", "The rest of the states lies in shells that aren't named, such as most elements' outer s, or in no orbital, as between the atoms. Most metals' empty p shells aren't projected on, so their neighbours' counts and shares take in part of that weight."], "values": {"filled_shells": {"Ti 3d": {"electrons_per_atom": 2.7, "centre_eV": -2.23, "lower_mark_eV": -4.9, "upper_mark_eV": -0.3}, "Pd 4d": {"electrons_per_atom": 9.2, "centre_eV": -3.71, "lower_mark_eV": -5.2, "upper_mark_eV": -2.1}}, "states_at_the_fermi_level_per_eV_per_atom": 0.67, "mean_states_per_eV_per_atom_in_ranges_from_the_fermi_level": {"−1.5 to 0 eV": 0.62, "−0.3 to 0 eV": 0.69, "0 to 0.3 eV": 0.77, "0 to 1.5 eV": 1.14}, "shares_at_the_fermi_level_percent": {"Ti 3d": 63, "Pd 4d": 16, "the rest": 21}, "states_at_the_fermi_level_per_eV_per_atom_of_its_element": {"Ti 3d": 1.06, "Pd 4d": 0.17}}, "structure": {"cell": {"a": 14.292, "b": 4.689, "c": 4.599}, "sites": [["Ti", "8g", 0.108, 0.2304, 0.25], ["Pd", "4c", 0, 0.704, 0.25], ["Pd", "8g", 0.1946, 0.7192, 0.25]], "relaxed_in": "r²SCAN", "starting_structure": "a measured one from the Crystallography Open Database"}, "ground_state": {"method": "r²SCAN", "program": "our DFT code", "energy_above_hull_meV_per_atom": 0, "magnetic_order": "none"}, "notes_on_the_results": {"notes": ["Within 1.5 eV of the Fermi level the density of states, per eV and atom and averaged over about 0.1 eV, is highest (1.49) at the upper end of that range. Within 1.5 eV of the Fermi level it is lowest (0.43) at −1.35 eV."]}, "run_times": {"this_property": ["Our DFT code, r²SCAN single point with density of states (10 atoms, 8×8×8 k-mesh, 3,150-point k-mesh for the density of states): 60 s on 16 vCPUs (Intel Xeon)."]}}